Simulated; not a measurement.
{"step": "Ni(tmeda)* → Ni(CH3N(CH2)CH2CH2N(CH3)CH3)* + H*", "abbreviations": {"tmeda": "tetramethylethylenediamine, C6H16N2"}, "face": "NiAl(100)", "about": "Part of a network of reactions for the thermal atomic layer deposition of NiAl on itself. The slab was cut from the crystal at rev-vdW-DF2's lattice (a = 2.881 Å), and is 8.6 Å thick, with its lowest 57% of atoms held and Al outermost. In rev-vdW-DF2 its surface energy is 26% above that of the lowest face that was tried, (110), at chemical potentials midway between those of the film's equilibria with its two neighbouring solids. In rev-vdW-DF2's tests of this slab with Cl, CO and an adatom, a finer k-mesh than the energies' moved an energy of adsorption by up to 0.02 eV (1.4%), a wider cell (where the site was the same) by 0.007 eV (0.4%), and more held layers by 0.03 eV (1.9%), where the percentages are of those energies' mean size.", "method": "Plane-wave PAW DFT in our DFT code. rev-vdW-DF2 made the structures and vibrations, from starts that learned potentials proposed, and r²SCAN+rVV10, optB88-vdW and RPBE are single points on those structures. optB88-vdW is close kin to rev-vdW-DF2, so their agreement shows little, and RPBE has no dispersion, so it binds large fragments too weakly. A star marks what is adsorbed. Each fragment is alone in its cell on a clean face, where a film that grows is crowded and rough. Energies are electronic, with no zero-point energy unless they say so. The slab is Al48Ni36, with its lowest 48 atoms held, in a cell of 1.00 nm² by 27.5 Å, with a dipole correction. Its k-mesh is 2×2 shifted for structures and 3×3 shifted for energies, which are extrapolated from a Gaussian smearing of 0.2 eV. Each energy had a search for lower electronic states. rev-vdW-DF2's also tested for a magnet, and the other methods have spin only where it found one. Wavenumbers are with the slab held still, so by the reduced mass the stretch of a bond to one of its atoms is too low, by up to about half where that atom is much the lighter. Reactants and products are each at their lowest found, and apart, from runs that aren't among those timed here. Atoms count as bonded within 1.22 times the sum of their covalent radii plus 0.1 Å, and hollows of different stacking aren't told apart.", "search": "The learned potential PET-MAD began 18 scans and 40 guesses with the bonds half made, and refined the lowest, which it also tried at 24 other places. Another learned potential climbed from 32 copies of the lowest tops. DFT tried 3 of the lowest paths, and a lower one may exist. Moves between sites and conformers are taken to be faster than the step. One calculator jumped between all these structures, which is the likely cause of any warning on its trajectory's energy.", "known_errors": ["Against 15 barriers of small molecules on Ru, Rh, Ir and NiAl, derived from measurements (three are those of functionals that match molecular beams, one of them RPBE), the mean absolute error was 0.41 eV (46% of the mean size) in rev-vdW-DF2, 0.50 (55%) in r²SCAN+rVV10, 0.35 (39%) in optB88-vdW and 0.16 (18%) in RPBE. On average rev-vdW-DF2 put the 7 from the gas 0.56 eV (77%) too low, the 5 splittings on the surface 0.29 eV (31%) too low and the 3 recombinations 0.28 eV (22%) too high. In rev-vdW-DF2, 29 differences between them of over 0.2 eV (0.87 on average) were 58% off, and 86% had the right sign. So rev-vdW-DF2 missed our pass mark (0.2 eV and 25%, with differences under 50% off and 85% right in sign). RPBE met it. Trends between faces are barely tested. No measured case had a halogen, a precursor or a large ligand, or was on Mo or a silicide.", "In all 26 whole reactions that were checked against tabulated enthalpies (of metal halides, carbonyls and RuO₄), all four methods put the way from the gaseous precursor to the film too far uphill, by a mean 1.6 to 1.9 eV a molecule (47% to 57% of the mean size). Their spread doesn't show this error, and how it's shared among the steps is unknown.", "A random 162 steps were searched again on PET-MAD alone, about three times as hard and from another seed. In rev-vdW-DF2 its top was over 0.1 eV lower (about 14% of a typical barrier) in 24, and that much higher in 11. Only 10 of the lower ones were converged saddles that lead to the products, and those were at most 0.5 eV lower.", "As a test of the program alone, VASP made r²SCAN+rVV10 single points on the same structures for 1099 steps of smaller fragments without spin. Its barriers differed from our DFT code's by a mean 0.004 eV (0.6% of their mean size), and by at most 0.03."], "outcome": "The top is a saddle that was converged on DFT's forces, with a negative curvature along its mode. DFT relaxations from its two sides gave the structures before and after it. Those could stop at 0.05 eV/Å, so either may be a shelf and no true minimum.", "top_above_the_reactants_eV": {"rev-vdW-DF2": 1.21, "r²SCAN+rVV10": 1.22, "optB88-vdW": 1.28, "RPBE": 1.38, "range": "0.17 eV, 13% of their mean size (0.07 eV without RPBE)"}, "reaction_energy_eV": {"rev-vdW-DF2": -0.75, "r²SCAN+rVV10": -0.84, "optB88-vdW": -0.8, "RPBE": -0.59, "range": "0.25 eV, 34% of their mean size (0.09 eV without RPBE)", "signs": "agree"}, "rates": {"about": "By transition-state theory, at kT/h over the highest in free energy of the top and the two sides, with no tunnelling, diffusion or count of equivalent paths. Where two fragments meet, a constant is per site, and is to be multiplied by both coverages. The adsorbate's atoms vibrate harmonically on a rigid slab, with imaginary modes and those under 50 cm⁻¹ raised to that, which understates the entropy of what is loosely bound.", "°C": [200, 300, 400], "forward": {"rev-vdW-DF2_zero_point_change_to_the_top_eV": -0.23, "rev-vdW-DF2_prefactor_over_the_top_at_300_°C_per_s": "3.6e+12", "log10_rate_constant_per_s": {"rev-vdW-DF2": [2.0, 3.9, 5.3], "r²SCAN+rVV10": [2.0, 3.9, 5.2], "optB88-vdW": [1.3, 3.3, 4.8], "RPBE": [0.2, 2.4, 4.0], "range": [1.8, 1.5, 1.3], "range_without_RPBE": [0.7, 0.6, 0.5]}}, "backward": {"rev-vdW-DF2_zero_point_change_to_the_top_eV": -0.07, "rev-vdW-DF2_prefactor_over_the_top_at_300_°C_per_s": "7.7e+12", "log10_rate_constant_per_s": {"rev-vdW-DF2": [-7.2, -3.7, -1.2], "r²SCAN+rVV10": [-8.3, -4.5, -1.9], "optB88-vdW": [-8.5, -4.8, -2.1], "RPBE": [-7.4, -3.8, -1.3], "range": [1.3, 1.1, 0.9], "range_without_RPBE": [1.3, 1.1, 0.9]}}}, "in_rev-vdW-DF2": {"apart": {"Ni(tmeda)*": "Ni to 4 Al and 1 Ni; N to 1 Al", "Ni(CH3N(CH2)CH2CH2N(CH3)CH3)*": "Ni to 4 Al and 1 Ni; C to 1 Al; N to 1 Al", "H*": "H to 1 Al"}, "along_the_path": {"before": {"eV_against_the_top_on_the_structures_mesh": -1.24, "parting_C2–H4_Å": 1.1, "bonded": "Ni to 4 Al and 1 Ni; N to 1 Al"}, "top": {"eV_against_the_top_on_the_structures_mesh": 0.0, "parting_C2–H4_Å": 1.52, "bonded": "Ni to 4 Al and 1 Ni; C to 1 Al; H to 1 Al; N to 1 Al"}, "after": {"eV_against_the_top_on_the_structures_mesh": -2.12, "parting_C2–H4_Å": 3.39, "bonded": "Ni to 4 Al and 1 Ni; C to 1 Al; H to 1 Al; N to 1 Al"}}, "at_the_top": {"bonds_to_the_slab_Å": {"Ni1–Al(s)": [2.33, 2.35, 2.44, 2.46], "Ni1–Ni(s)": [2.67], "C2–Al(s)": [2.25], "H4–Al(s)": [1.95], "N6–Al(s)": [2.2]}, "own_bonds_Å": {"C2–N6": 1.5, "N6–C7": 1.49, "N6–C11": 1.5, "C11–C14": 1.53, "Ni1–N17": 2.05, "C14–N17": 1.5, "N17–C18": 1.48, "N17–C22": 1.49}, "bader_charge_e": -2.22, "bader_charges_e": {"Ni1": -1.38, "C2": -0.15, "N6": -1.08, "C7": 0.27, "C11": 0.26, "C14": 0.28, "N17": -0.91, "C18": 0.29, "C22": 0.28}, "work_function_eV": {"clean": 4.22, "with_it": 2.69}, "d_band_centre_of_the_bonded_atoms_when_clean_eV": -1.98, "largest_move_of_a_slab_atom_Å": 0.16, "wavenumbers_cm-1": "1375i 60 95 104 133 156 163 169 191 202 219 250 254 278 282 293 318 322 382 428 451 467 488 542 589 742 785 814 845 906 953 995 1005 1032 1046 1049 1083 1114 1127 1145 1164 1193 1215 1222 1265 1294 1321 1369 1383 1386 1396 1408 1413 1418 1426 1431 1433 1436 1438 1452 2768 2859 2864 2868 2872 2895 2900 2924 2941 2980 2991 3005 3018 3031 3042", "structure_Å": "Ni1 0.00 0.00 1.25; C2 1.44 -5.28 2.10; H3 0.35 -5.09 2.02; H4 2.38 -6.25 1.40; H5 1.58 -5.84 3.04; N6 2.15 -3.96 2.16; C7 3.39 -4.10 2.97; H8 3.13 -4.32 4.02; H9 3.98 -3.18 2.91; H10 3.98 -4.93 2.56; C11 1.21 -2.99 2.84; H12 0.89 -3.47 3.78; H13 0.32 -2.91 2.19; C14 1.79 -1.61 3.10; H15 2.29 -1.59 4.10; H16 2.55 -1.35 2.34; N17 0.77 -0.51 3.08; C18 -0.38 -0.85 3.96; H19 -1.06 0.01 3.99; H20 -0.04 -1.08 4.98; H21 -0.94 -1.70 3.55; C22 1.43 0.71 3.62; H23 0.74 1.55 3.53; H24 2.32 0.93 3.02; H25 1.71 0.55 4.68; Ni(s) -0.14 0.17 -1.42; Al(s) -0.51 2.15 0.16; Al(s) 1.90 0.58 -0.02; Al(s) -2.13 -0.24 0.09; Al(s) 0.14 -1.89 -0.10; Al(s) 1.10 -5.93 -0.03; Al(s) 2.61 -3.48 0.06"}}, "run_times": ["a search for a fragment's poses with the learned potential PET-MAD (109 atoms): 1,053 s on 16 vCPUs (Intel Xeon).", "a search for a step's saddles with the learned potential PET-MAD (109 atoms): 1,076 s on 16 vCPUs (Intel Xeon).", "rev-vdW-DF2 search for a saddle and its ends in our DFT code, with the learned potential PET-MAD choosing the steps (109 atoms): 1,614 s on 16 vCPUs (Intel Xeon).", "rev-vdW-DF2 relaxation of a slab in our DFT code (84 atoms): 53 s on 16 vCPUs (Intel Xeon).", "rev-vdW-DF2 single point on a slab in our DFT code, with a search for lower electronic states, 3 runs (84 to 109 atoms): 37 to 989 s each on 16 vCPUs (AMD EPYC, Intel Xeon).", "r²SCAN+rVV10 single point on a slab in our DFT code, with a search for lower electronic states, 2 runs (84 to 109 atoms): 130 to 143 s each on 16 vCPUs (AMD EPYC).", "optB88-vdW single point on a slab in our DFT code, with a search for lower electronic states, 2 runs (84 to 109 atoms): 73 to 89 s each on 16 vCPUs (Intel Xeon).", "RPBE single point on a slab in our DFT code, with a search for lower electronic states, 2 runs (84 to 109 atoms): 44 to 98 s each on 16 vCPUs (Intel Xeon).", "searches for saddles and their ends with a learned potential, and not DFT (109 atoms): 39 s on one shared H100.", "rev-vdW-DF2 force constants of an adsorbate by finite differences in our DFT code, 5 runs (109 atoms): 424 to 997 s each on 16 vCPUs (AMD EPYC, Intel Xeon)."]}